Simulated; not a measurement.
{"formula": "Tl3Ca2PaSe6", "space_group": "C2/m", "property": "orbital make-up of the electronic states", "method": {"name": "r²SCAN+rVV10, with Löwdin's projections of the states", "program": "our DFT code", "known_error": "In our tests on 61 crystals, our DFT code and VASP agreed within 0.05 eV on a centre and 1 point on a share nine times in ten, but another choice of orbitals often changes a share by 10 to 60% of itself, and typically moves a centre by 0.1 eV, or by 0.3 for an early metal's d and 0.7 for a metal's p."}, "notes": ["Our DFT code projects the states on free atoms' orbitals, made orthogonal by Löwdin's method, and our own script averages over energy, so counts and shares are approximate.", "A shell's centre is the mean energy of the middle 80% of its filled states, over all its element's atoms, and its marks are the means around their 10% and 90% points. Its count includes its share of the bonds, so a formally empty shell has one too.", "Energies are from the valence-band top, and states are counted down to −12 eV, or −17 for Tl 6s, Tl 6p, Pa 6d and Se 4p. A shell may have gaps between its marks, so its centre is a mean and needn't be a level. Weight in a distant band can pull a mark far out, and the centre too.", "In reality the 5f states of Pa are much changed by spin–orbit coupling and by correlation, which are left out, so their figures are only a rough guide.", "The shares of the highest filled and the lowest empty state are means over any states that are degenerate with them. Those within 0.3 eV can differ, since a flatter band nearby can outweigh that state.", "The rest of the states lies in shells that aren't named, such as most elements' outer s, or in no orbital, as between the atoms. Most metals' empty p shells aren't projected on, so their neighbours' counts and shares take in part of that weight.", "The empty d shell of Ca is projected on for the shares, and not for the counts.", "The d shells of Ca and Pa are wide enough to take in part of the neighbours' states, so their weight in the filled states can be too high.", "These states are calculated without spin–orbit coupling, which would split Se 4p and Tl 6p.", "The remaining notes are on the crystal's structure and ground state.", "Few compounds of Pa have been made, so a missing competing phase is likelier than usual.", "The gap in r²SCAN+rVV10 is typically 20 to 30% too narrow, by our tests.", "With spin–orbit coupling a gap in r²SCAN+rVV10 is usually too narrow, so it needn't be nearer the real one than the gap without."], "values": {"filled_shells": {"Tl 6s": {"electrons_per_atom": 1.9, "centre_eV": -4.3, "lower_mark_eV": -5.7, "upper_mark_eV": -0.8}, "Tl 6p": {"electrons_per_atom": 1.0, "centre_eV": null, "lower_mark_eV": null, "upper_mark_eV": -1.4}, "Pa 6d": {"electrons_per_atom": 2.8, "centre_eV": null, "lower_mark_eV": null, "upper_mark_eV": -1.4}, "Pa 5f": {"electrons_per_atom": 1.7, "centre_eV": -1.24, "lower_mark_eV": -2.7, "upper_mark_eV": -0.5}, "Se 4p": {"electrons_per_atom": 4.7, "centre_eV": -1.93, "lower_mark_eV": -3.6, "upper_mark_eV": -0.9}}, "shares_within_0.3_eV_of_the_valence_band_top_percent": {"Se 4p": 50, "Pa 5f": 27, "Tl 6s": 18, "Pa 6d": 1, "Tl 6p": 1, "Ca 3d": 1, "the rest": 2}, "shares_within_0.3_eV_of_the_conduction_band_bottom_percent": {"Pa 5f": 92, "Tl 6p": 3, "Se 4p": 2, "Ca 3d": 2, "the rest": 1}, "shares_of_the_highest_filled_state_percent": {"Se 4p": 45, "Pa 5f": 36, "Tl 6s": 17, "Tl 6p": 1, "the rest": 2}, "shares_of_the_lowest_empty_state_percent": {"Pa 5f": 94, "Ca 3d": 3, "Tl 6p": 2, "the rest": 1}}, "structure": {"cell": {"a": 7.277, "b": 12.566, "c": 8.006, "beta": 107.41}, "sites": [["Tl", "2a", 0, 0, 0], ["Tl", "4g", 0, 0.3296, 0], ["Ca", "4h", 0, 0.166, 0.5], ["Pa", "2d", 0, 0.5, 0.5], ["Se", "4i", 0.2569, 0, 0.7129], ["Se", "8j", 0.2262, 0.3428, 0.7062]], "relaxed_in": "r²SCAN+rVV10", "starting_structure": "a calculated one from the Alexandria database"}, "ground_state": {"method": "r²SCAN+rVV10", "program": "our DFT code", "energy_above_hull_meV_per_atom": 0, "magnetic_order": "none"}, "notes_on_the_results": {"notes": ["Part of Tl 6p lies far down, among the s bands, which pull its lower mark down to −12.1 eV, and can pull its centre too, which comes out at −4.09 eV, so neither is given as a value.", "Part of Pa 6d lies far down, among the s bands, which pull its lower mark down to −12.3 eV, and can pull its centre too, which comes out at −3.95 eV, so neither is given as a value."]}, "run_times": {"this_property": ["Our DFT code, r²SCAN+rVV10 single point with density of states, 2 runs (12 atoms, 4×4×4 k-mesh, 648-point k-mesh for the density of states): 30 to 34 s each on 16 vCPUs (AMD EPYC).", "Of these, the runs added for the analysis of the shells (methods run: r²SCAN+rVV10) used 8.0 vCPU-minutes.", "Of these, the runs added for the analysis of the band edges (methods run: r²SCAN+rVV10) used 9.1 vCPU-minutes.", "A calculation may also rest on runs that weren't added for it."]}}